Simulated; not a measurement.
{"material": "Cmmm Nb₅B₆(010) on Fm-3m VN(100)", "family": "joints between two conductors", "design": {"substrate": "VN", "film": "Nb5B6", "fit": 1}, "method": "One abrupt interface between two stoichiometric slabs in vacuum, at 0 K, with the film strained to the substrate. Indices are on the axes of each space group's standard setting. Each crystal was relaxed beforehand in r²SCAN+rVV10 in VASP. The learned potential PET-MAD ranked its faces and endings, and with D3 chose the arrangement, and but for magnetic metals and some other magnets set the film's thinning and inner displacements and each slab's far face, which DFT holds as they are. r²SCAN+rVV10 in our DFT code (PAW, 480 eV, dipole correction) relaxed up to 6 Å on each side of the interface, and the same atoms of each slab alone, for up to three pairs of endings. The values are those of the pair with the highest work of separation less the cost of its two cuts, which is the potential's less what the bare slabs gain in DFT.", "check_against_measurements": {"summary": "The works were compared with published values for 30 pairs. The 6 pairs of solid elements, whose values rest on estimated surface energies, were 0.27 J/m² off (root mean square), but the 24 of a metal on a carbide, nitride or boride, mostly measured as liquid drops and then raised by 28% (the median by which the solid metals' calculated surface energies exceed their liquids' measured surface tensions), were 1.3 J/m² too high on average, and their differences hardly beat predicting none (1.15 against 1.26 J/m²). The work functions of 41 faces, nearly all of elements, were 0.31 eV off, and 0.11 eV too low on average. Works between other compounds, and the distance, are unchecked. About a fifth of the library was added after this comparison: most of its magnets, ordered alloys and semimetals, every crystal of over 24 atoms, and those with Pr, Nd or a noble gas.", "properties": {"work of separation": {"bar": "missed, with an error in a change of 1.18 J/m², against a bar of 0.45 and 1.44 for predicting no change", "least_change_taken_as_resolved": "1.45 J/m²"}, "contact potential": {"bar": "missed, with an error in a change of 0.41 eV, against a bar of 0.30 and 0.82 for predicting no change", "least_change_taken_as_resolved": "0.45 eV"}}}, "warnings": ["VN is taken to have no magnetic order, and so has no spin here, whether or not r²SCAN would give it a moment.", "Nothing tests how far the two crystals would react in time, or whether this interface could be grown. Other faces, endings or oxygen contents can give very different values."], "substrate": {"formula": "VN", "space_group": "Fm-3m", "lattice_lengths_A": [4.099, 4.099, 4.099], "face": "(100)", "cells_in_the_ending": 1, "outer_planes_before_relaxing": "VN, VN at 2.0 Å", "on_the_relaxed_bare_face": "each element's outermost atom lies at a depth of 0.0 Å for N and 0.3 Å for V", "bare_work_function_eV": 3.74}, "film": {"formula": "Nb5B6", "space_group": "Cmmm", "lattice_lengths_A": [3.152, 22.757, 3.299], "face": "(010)", "cells_in_the_ending": 1, "outer_planes_before_relaxing": "Nb, B at 0.7 Å, B at 1.8 Å, Nb at 2.5 Å", "on_the_relaxed_bare_face": "each element's outermost atom lies at a depth of 0.0 Å for Nb and 0.7 Å for B", "note": "The lattice lengths are the unstrained crystal's, and the bare levels the strained film's.", "bare_work_function_eV": 4.0}, "fit": "4 cells of Nb₅B₆(010) on 5 of VN(100), with [001] along [01-3], in 42.0 Å² and 148 atoms; the film is strained by +2.8% and −1.8% in the plane and +0.0% along its normal", "values": {"work_of_separation_J_per_m2": 3.24, "shortest_distance_across_A": 2.13, "contact_potential_eV": 0.27}, "standard_errors": {"work_of_separation_J_per_m2": 0.04, "contact_potential_eV": 0.01, "shortest_distance_across_A": 0.03}, "definitions": {"work_of_separation_J_per_m2": "The energy to part the interface into two relaxed slabs, with the film still strained.", "shortest_distance_across_A": "The shortest distance between an atom of the substrate and one of the film.", "contact_potential_eV": "The film's work function less the substrate's, on the bare faces that join.", "standard_errors": "Rough allowances for tied endings, a field in a slab, charge in r²SCAN's bands or a semimetal's gap on the k-mesh. They aren't statistical, and leave out the method's own error."}, "search": ["the learned potential PET-MAD, with D3's dispersion, relaxed 32 placings of 2 pairs of endings, and has a work of separation of 3.47 J/m² for this one", "VN ends, before relaxing and in one cell of its face, in VN, VN at 2.0 Å", "Nb₅B₆ ends, before relaxing and in one cell of its face, in Nb, B at 0.7 Å, B at 1.8 Å, Nb at 2.5 Å"], "other_endings": ["in the same DFT with Nb₅B₆ ending in Nb, B at 0.7 Å, B at 1.7 Å, Nb at 2.6 Å, which ranks 0.07 J/m² behind: contact potential +0.25 eV and work of separation 3.16 J/m², with a bare work function of 3.98 eV for Nb₅B₆ and Nb–N nearest across (its joined cell's furthest atom, of V, moved 0.29 Å)", "another pair of endings ties with the first, in this ranking or in the potential's alone, so its values could have come first"], "bonding": "shortest distance across 2.13 Å (Nb–N, the film's atom first); contacts within 1.17 times their covalent radii and 0.7 Å of both atoms' shortest: Nb–N 14.3 per nm² at 2.13–2.65 Å, Nb–V 9.5 per nm² at 2.60–3.04 Å", "structure": {"cell_A": [[2.899, 5.797, 0.0], [-5.797, 2.899, 0.0], [0.0, 0.0, 48.0]], "symbols": "V N V N V N V N V N V N V N V N V N V N V N V N V N V N V N V N V N V N V N V N V N V N V N V N V N V N V N V N V N V N Nb B B Nb B B Nb Nb B B Nb Nb B B Nb B B Nb Nb B B Nb Nb B B Nb B B Nb Nb B B Nb Nb B B Nb B B Nb Nb B B Nb Nb B B Nb B B Nb Nb B B Nb Nb B B Nb B B Nb Nb B B Nb Nb B B Nb B B Nb Nb B B Nb Nb B B Nb B B Nb Nb B B Nb", "substrate_atoms": 60, "positions_from_the_learned_potential_A": [[-1.45, 4.35, 7.57], [-2.89, 5.8, 7.32], [-2.9, 2.9, 9.37], [-1.45, 4.35, 9.48], [-1.45, 4.35, 11.52], [-2.9, 2.9, 11.52], [-2.64, 2.92, 13.44], [-1.2, 4.3, 13.6], [-1.3, 4.34, 15.71], [-2.69, 2.89, 15.64], [-2.7, 3.08, 17.66], [-1.11, 4.34, 17.72], [-1.45, 7.25, 7.57], [-5.79, 2.9, 7.32], [-2.9, 5.79, 9.37], [-1.45, 7.24, 9.48], [-1.45, 7.25, 11.52], [-2.9, 5.8, 11.52], [-2.56, 5.76, 13.44], [-1.22, 7.25, 13.58], [-1.28, 7.32, 15.68], [-2.69, 5.77, 15.57], [-2.35, 5.97, 17.53], [-1.2, 7.39, 17.77], [-4.35, 4.35, 7.57], [0.0, 2.9, 7.32], [-2.9, 8.69, 9.37], [-4.34, 4.35, 9.48], [-4.35, 4.35, 11.52], [0.0, 0.0, 11.52], [-5.47, 2.94, 13.43], [-4.08, 4.35, 13.62], [-4.16, 4.29, 15.79], [-5.6, 2.9, 15.48], [-2.88, 8.67, 17.43], [-4.26, 4.26, 17.97], [1.45, 4.35, 7.57], [0.0, 5.8, 7.32], [0.0, 2.9, 9.37], [1.45, 4.35, 9.48], [1.45, 4.35, 11.52], [-0.0, 2.9, 11.52], [0.29, 2.83, 13.44], [1.69, 4.33, 13.55], [1.66, 4.31, 15.61], [0.22, 2.88, 15.58], [0.19, 2.71, 17.56], [1.76, 4.15, 17.68], [-1.45, 1.45, 7.57], [-2.89, 2.9, 7.32], [0.0, 5.79, 9.37], [-1.45, 1.45, 9.48], [-1.45, 1.45, 11.52], [-0.0, 5.8, 11.52], [0.24, 5.76, 13.46], [-1.24, 1.44, 13.57], [-1.22, 1.45, 15.67], [0.18, 5.81, 15.53], [0.42, 5.56, 17.44], [-1.36, 1.4, 17.69], [-2.79, 3.44, 40.68], [-3.52, 5.61, 39.99], [-2.07, 4.89, 39.03], [-4.24, 4.17, 38.14], [-2.07, 4.89, 37.24], [-0.61, 4.17, 36.28], [-2.79, 3.44, 35.55], [-3.51, 5.62, 33.73], [-2.79, 3.44, 32.99], [-1.34, 2.72, 31.94], [-2.06, 4.89, 31.2], [-4.24, 4.17, 29.38], [-2.06, 4.89, 28.64], [-3.51, 5.62, 27.67], [-2.79, 3.44, 26.77], [-0.61, 4.17, 25.88], [-2.06, 4.89, 24.91], [-4.24, 4.17, 24.19], [-2.08, 4.9, 22.36], [-4.24, 4.17, 21.61], [-2.76, 3.44, 20.64], [-3.65, 5.61, 19.78], [-1.34, 6.34, 40.68], [-4.97, 2.71, 39.99], [-3.52, 1.99, 39.03], [-2.79, 7.07, 38.14], [-3.52, 1.99, 37.24], [-2.06, 1.27, 36.28], [-1.34, 6.34, 35.55], [-4.96, 2.72, 33.73], [-1.34, 6.34, 32.99], [0.11, 5.61, 31.94], [-3.51, 1.99, 31.2], [-2.79, 7.06, 29.38], [-3.51, 1.99, 28.64], [-4.96, 2.72, 27.67], [-1.34, 6.34, 26.77], [-2.06, 1.27, 25.88], [-3.51, 1.99, 24.91], [-2.79, 7.07, 24.19], [-3.5, 1.99, 22.35], [-2.79, 7.06, 21.58], [-1.34, 6.34, 20.67], [-4.81, 2.68, 19.81], [0.11, 1.99, 40.68], [-0.62, 4.16, 39.99], [0.83, 3.44, 39.03], [-1.34, 2.72, 38.14], [0.83, 3.44, 37.24], [-3.51, 5.62, 36.28], [0.11, 1.99, 35.55], [-0.61, 4.17, 33.73], [0.11, 1.99, 32.99], [-4.24, 4.17, 31.94], [0.84, 3.44, 31.2], [-1.34, 2.72, 29.38], [0.84, 3.44, 28.64], [-0.61, 4.17, 27.67], [0.11, 1.99, 26.77], [-3.51, 5.62, 25.88], [0.84, 3.44, 24.91], [-1.34, 2.72, 24.19], [0.83, 3.44, 22.36], [-1.34, 2.72, 21.6], [0.09, 1.99, 20.67], [-0.67, 4.23, 19.8], [1.56, 4.89, 40.68], [-2.07, 1.27, 39.99], [-0.62, 0.54, 39.03], [0.11, 5.62, 38.14], [-0.62, 0.54, 37.24], [-4.96, 2.72, 36.28], [1.56, 4.89, 35.55], [-2.06, 1.27, 33.73], [1.56, 4.89, 32.99], [-2.79, 7.06, 31.94], [-0.61, 0.54, 31.2], [0.11, 5.62, 29.38], [-0.61, 0.54, 28.64], [-2.06, 1.27, 27.67], [1.56, 4.89, 26.77], [-4.96, 2.72, 25.88], [-0.61, 0.54, 24.91], [0.11, 5.62, 24.18], [-0.6, 0.53, 22.36], [0.12, 5.62, 21.6], [1.57, 4.88, 20.65], [-1.98, 1.26, 19.77]], "relaxed_positions_A": [[-1.45, 4.35, 7.57], [-2.89, 5.8, 7.32], [-2.9, 2.9, 9.37], [-1.45, 4.35, 9.48], [-1.45, 4.35, 11.52], [-2.9, 2.9, 11.52], [-2.95, 3.0, 13.46], [-1.41, 4.25, 13.59], [-1.44, 4.39, 15.68], [-2.89, 2.95, 15.68], [-2.84, 3.07, 17.66], [-1.29, 4.35, 17.77], [-1.45, 7.25, 7.57], [-5.79, 2.9, 7.32], [-2.9, 5.79, 9.37], [-1.45, 7.24, 9.48], [-1.45, 7.25, 11.52], [-2.9, 5.8, 11.52], [-2.7, 5.81, 13.47], [-1.46, 7.36, 13.58], [-1.39, 7.31, 15.68], [-2.89, 5.82, 15.53], [-2.67, 5.82, 17.47], [-1.49, 7.41, 17.78], [-4.35, 4.35, 7.57], [0.0, 2.9, 7.32], [-2.9, 8.69, 9.37], [-4.34, 4.35, 9.48], [-4.35, 4.35, 11.52], [0.0, 0.0, 11.52], [-5.83, 3.07, 13.49], [-4.27, 4.4, 13.62], [-4.35, 4.39, 15.81], [-5.79, 2.92, 15.56], [-3.16, 8.63, 17.48], [-4.29, 4.37, 17.98], [1.45, 4.35, 7.57], [0.0, 5.8, 7.32], [0.0, 2.9, 9.37], [1.45, 4.35, 9.48], [1.45, 4.35, 11.52], [0.0, 2.9, 11.52], [0.01, 2.69, 13.47], [1.46, 4.35, 13.52], [1.43, 4.24, 15.57], [-0.04, 2.88, 15.61], [0.05, 2.74, 17.58], [1.46, 4.25, 17.67], [-1.45, 1.45, 7.57], [-2.89, 2.9, 7.32], [0.0, 5.79, 9.37], [-1.45, 1.45, 9.48], [-1.45, 1.45, 11.52], [0.0, 5.8, 11.52], [-0.2, 5.78, 13.46], [-1.56, 1.45, 13.58], [-1.51, 1.45, 15.66], [0.02, 5.79, 15.51], [-0.12, 5.91, 17.44], [-1.55, 1.45, 17.75], [-2.83, 3.59, 40.75], [-3.56, 5.77, 40.06], [-2.11, 5.04, 39.11], [-4.28, 4.32, 38.21], [-2.11, 5.04, 37.32], [-0.66, 4.32, 36.36], [-2.83, 3.59, 35.62], [-3.55, 5.77, 33.8], [-2.83, 3.59, 33.06], [-1.38, 2.87, 32.01], [-2.1, 5.04, 31.27], [-4.28, 4.32, 29.45], [-2.1, 5.04, 28.71], [-3.55, 5.77, 27.75], [-2.83, 3.6, 26.85], [-0.65, 4.32, 25.95], [-2.1, 5.04, 24.98], [-4.28, 4.32, 24.26], [-2.12, 5.05, 22.41], [-4.28, 4.31, 21.68], [-2.8, 3.6, 20.69], [-3.72, 5.77, 19.85], [-1.38, 6.49, 40.75], [-5.01, 2.87, 40.06], [-3.56, 2.14, 39.11], [-2.83, 7.22, 38.21], [-3.56, 2.15, 37.32], [-2.1, 1.42, 36.36], [-1.38, 6.49, 35.62], [-5.0, 2.87, 33.8], [-1.38, 6.49, 33.06], [0.07, 5.77, 32.01], [-3.55, 2.14, 31.27], [-2.83, 7.22, 29.45], [-3.55, 2.14, 28.71], [-5.0, 2.87, 27.75], [-1.38, 6.49, 26.85], [-2.1, 1.42, 25.95], [-3.55, 2.14, 24.98], [-2.83, 7.22, 24.26], [-3.54, 2.14, 22.41], [-2.83, 7.22, 21.63], [-1.39, 6.5, 20.69], [-4.86, 2.87, 19.82], [0.07, 2.14, 40.75], [-0.66, 4.32, 40.06], [0.79, 3.59, 39.11], [-1.38, 2.87, 38.21], [0.79, 3.6, 37.32], [-3.55, 5.77, 36.36], [0.07, 2.14, 35.62], [-0.65, 4.32, 33.8], [0.07, 2.15, 33.06], [-4.28, 4.32, 32.01], [0.79, 3.59, 31.27], [-1.38, 2.87, 29.45], [0.79, 3.59, 28.71], [-0.65, 4.32, 27.75], [0.07, 2.15, 26.85], [-3.55, 5.77, 25.95], [0.8, 3.59, 24.98], [-1.38, 2.87, 24.25], [0.79, 3.6, 22.41], [-1.38, 2.87, 21.66], [0.04, 2.13, 20.71], [-0.72, 4.36, 19.83], [1.52, 5.04, 40.75], [-2.11, 1.42, 40.06], [-0.66, 0.7, 39.11], [0.07, 5.77, 38.21], [-0.66, 0.7, 37.32], [-5.0, 2.87, 36.36], [1.52, 5.04, 35.62], [-2.1, 1.42, 33.8], [1.52, 5.04, 33.06], [-2.83, 7.22, 32.01], [-0.65, 0.7, 31.27], [0.07, 5.77, 29.45], [-0.65, 0.7, 28.71], [-2.1, 1.42, 27.75], [1.52, 5.04, 26.85], [-5.0, 2.87, 25.95], [-0.65, 0.7, 24.98], [0.07, 5.77, 24.25], [-0.64, 0.68, 22.41], [0.07, 5.77, 21.66], [1.53, 5.03, 20.69], [-2.02, 1.38, 19.83]], "largest_force_eV_per_A": 0.068}, "run_times": ["structure search with the learned potential PET-MAD and D3 (148 atoms): 182 s on 16 vCPUs (Intel Xeon).", "r²SCAN+rVV10 relaxation of a slab in our DFT code, 5 runs (60 to 148 atoms): 68 to 2,729 s each on 16 vCPUs (AMD EPYC, Intel Xeon).", "r²SCAN+rVV10 single point of a slab in our DFT code, 2 runs (148 atoms): 162 to 331 s each on 60 vCPUs (AMD EPYC, Intel Xeon).", "r²SCAN+rVV10 single point of a slab in our DFT code, 3 runs (60 to 88 atoms): 50 to 129 s each on 16 vCPUs (AMD EPYC)."]}